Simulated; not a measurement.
{"formula": "LaOF", "space_group": "Pnma", "property": "effective masses", "method": {"name": "r²SCAN without spin–orbit coupling or phonons, as the bare bands' conductivity masses, averaged over each edge's carriers at 300 K", "program": "The DFT code and BoltzTraP2 26.3.1"}, "notes": ["A carrier's mass is the harmonic mean over directions.", "The distance to the next band is the least at one k-point, among the states within 0.1 eV of the edge.", "Coordinates of k are in the reciprocal axes of the conventional cell.", "The remaining notes are on the crystal's structure and ground state.", "The gap in r²SCAN is typically 20 to 30% too narrow, by our tests."], "caution": "Some of these results are doubtful; see the notes after them.", "values": {"electron_mass_mₑ": 4.3, "electron_masses_by_direction_mₑ": {"along b": 4.0, "along c": 4.2, "along a": 4.7}, "electron_density_of_states_mass_mₑ": 10, "effective_density_of_conduction_states_at_300_K_per_cm3": 8e+20, "conduction_bottom_at": "zone-boundary point k = (0, 0.5, 0.5)", "distance_to_the_next_conduction_band_eV": 0.0, "hole_mass_mₑ": 3.7, "hole_masses_by_direction_mₑ": {"along b": 2.6, "along a": 3.0, "along c": 11}, "hole_density_of_states_mass_mₑ": 14, "effective_density_of_valence_states_at_300_K_per_cm3": 1.3e+21, "valence_top_at": "near k = (0.25, 0.43, 0)", "distance_to_the_next_valence_band_eV": 0.0}, "structure": {"cell": {"a": 8.123, "b": 4.049, "c": 5.787}, "sites": [["La", "4c", 0.1276, 0.25, 0.2152], ["O", "4c", 0.3633, 0.25, 0.4867], ["F", "4c", 0.3922, 0.25, 0.987]], "relaxed_in": "r²SCAN", "starting_structure": "a calculated one from the Open Quantum Materials Database"}, "ground_state": {"method": "r²SCAN", "program": "dft", "energy_above_hull_meV_per_atom": 16, "magnetic_order": "none"}, "notes_on_the_results": {"notes": ["Two bands meet at the conduction bottom, to within 5 meV.", "HSE06 puts the valence top at zone-boundary point k = (0, 0, 0.5), so the holes' masses may differ from these.", "The remaining notes are on the crystal's structure and ground state.", "The crystal lies 16 meV per atom above another structure of this formula, one from the Materials Project in space group P4/nmm."], "on_the_method": {"known_error": "We have no test on bands as narrow as its electrons' and holes', whose masses depend strongly on the functional, and whose real carriers often hop as small polarons."}}, "run_times": {"this_property": ["r²SCAN single point with band energies, 2 runs (12 atoms, 48 k-points): 6 s (bands at 2 k-points) and 15 s (bands at 60 k-points) on 4 vCPUs (AMD EPYC).", "r²SCAN single point with band energies, 5 runs (12 atoms, 48 k-points): from 10 s (bands at 289 k-points) to 12 s (bands at 320 k-points) on 16 vCPUs (AMD EPYC), summing to 54 s.", "BoltzTraP2, band interpolation and Boltzmann transport (12 atoms, 10 bands, 752 irreducible k-points): 29 s on 4 vCPUs (AMD EPYC).", "Together these used 18 vCPU-minutes."]}}